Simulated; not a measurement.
{"formula": "Sc2Pt4SnSi", "space_group": "Amm2", "property": "electric field gradients and quadrupole couplings", "method": {"name": "r²SCAN", "program": "dft", "known_error": "These runs use's own PAW data, which differ from the ground state's."}, "notes": ["The gradients are for atoms at rest. Vzz is the tensor's principal value of largest size. A coupling is the size of eQVzz/h, for the isotope's tabulated quadrupole moment Q (Stone, IAEA, INDC(NDS)-0833, 2021). A site's number counts its element's sites in the structure's order.", "Spin–orbit coupling is left out, which can move the gradients at and beside Pt and Sn. In our tests it moved some heavy elements' by next to nothing, and Bi's in Bi₂Se₃ by over half."], "caution": "Some of these results are doubtful; see the notes after them.", "structure": {"cell": {"a": 7.214, "b": 3.59, "c": 10.671}, "sites": [["Sc", "2a", 0, 0, 0], ["Sc", "2b", 0.5, 0, 0.069], ["Pt", "4c", 0.2185, 0, 0.6583], ["Pt", "4c", 0.3113, 0, 0.4019], ["Sn", "2a", 0, 0, 0.2744], ["Si", "2b", 0.5, 0, 0.7938]], "relaxed_in": "r²SCAN", "starting_structure": "a calculated one from the Open Quantum Materials Database"}, "values": {"sites": {"Sc1": {"Vzz_1e21_V_per_m2": 1.96, "asymmetry": 0.08, "isotope": "45Sc", "quadrupole_coupling_size_MHz": 10.4, "highest_NQR_line_MHz": 2.23}, "Sc2": {"Vzz_1e21_V_per_m2": 2.72, "asymmetry": 0.07, "isotope": "45Sc", "quadrupole_coupling_size_MHz": 14.5, "highest_NQR_line_MHz": 3.1}, "Pt1": {"Vzz_1e21_V_per_m2": 15.6, "asymmetry": 0.19, "Vzz_axis": "along b"}, "Pt2": {"Vzz_1e21_V_per_m2": -22.8, "asymmetry": 0.89, "Vzz_axis": "at 50° to its shortest bond (to Si)"}, "Sn": {"Vzz_1e21_V_per_m2": 13.3, "asymmetry": 0.37}, "Si": {"Vzz_1e21_V_per_m2": -2.09, "asymmetry": 0.63}}}, "ground_state": {"method": "r²SCAN", "program": "dft", "energy_above_hull_meV_per_atom": 90, "magnetic_order": "none"}, "notes_on_the_results": {"notes": ["By Löwdin's projections in the DFT code, Pt1's d orbitals hold 9.05 electrons, and dxy + dx²−y² − (dxz + dyz)/2 − dz² is −0.07, with z along the axis of Vzz; Pt2's d orbitals hold 9.02 electrons, and dxy + dx²−y² − (dxz + dyz)/2 − dz² is +0.09, with z along the axis of Vzz. These counts move charge from anions to cations, so they compare only between sites with like neighbours, and to about 0.03 electron. A positive imbalance makes Vzz more positive, but uneven p orbitals, which aren't counted, often outweigh it.", "The gradient at Pt1 and Pt2 is what is left of large parts that cancel.", "At Sc1, Sc2, Sn and Si, a coarser mesh of k-points may change the gradient by up to a quarter, or by 0.04 × 10²¹ V/m² where it is small.", "We haven't compared a gradient at Pt1 and Pt2 with measurement, so the known error doesn't cover it.", "Where the asymmetry is near 1, Vzz's sign and axis say little."]}, "run_times": {"this_property": ["r²SCAN single point with electric field gradients (8 atoms, 3,024 k-points): 11 min on 4 vCPUs (Intel Xeon).", "r²SCAN single point with electric field gradients on a coarser k-mesh as a check (8 atoms, 1,296 k-points): 2.8 min on 4 vCPUs (Intel Xeon).", "r²SCAN single point (8 atoms, 750 k-points): 28 s on 4 vCPUs (AMD EPYC).", "Together these used 57 vCPU-minutes."]}}